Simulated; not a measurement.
{"series": "Sn on C's site in different crystals, at a charge of +2, as a scatterer of heat", "what_changes": "the host, in order of its own conductivity", "about": "These values are gathered from the members' own records, and the series may have further members that aren't given here. A pair of members is compared in the methods that have both. The methods disagree on it if two put it in opposite orders, each by more than any stated margin, and it's otherwise too close to tell if one is within that margin. Signs are counted likewise. A percentage is null where the mean size is within the margin. Agreement between methods doesn't show that they're right.", "quantities": [{"quantity": "the thermal resistivity that 1e20 defects per cm³ add at 300 K, in m K/kW", "methods_and_checks": ["Each value is from VASP's force constants in that method, our T-matrix for one defect, and phono3py's Boltzmann equation, with our own sum over the three lowest branches. HSE06 and PBEsol take part of their force constants from r²SCAN, so the three aren't independent. Scattering by free carriers is left out, and for dopants that give them the measured added resistivity is typically four times r²SCAN's. For other impurities r²SCAN's is typically off by a factor of 1.6, either way. Both missed our pass mark of 1.5. Defects nearly always lower the conductivity, so the tally of signs says little here."], "members": [{"member": "4H-SiC", "note": "It's rough in r²SCAN, for a reason that its own record gives. It's at 2b (0.3333, 0.6667, 0.4381).", "r²SCAN": 8.0}, {"member": "3C-SiC", "note": "It's rough in r²SCAN, for a reason that its own record gives.", "r²SCAN": 5.6}]}, {"quantity": "the fall in the conductivity, as a mean over directions, at 300 K with 1e20 defects per cm³, in per cent", "methods_and_checks": ["Each value is from VASP's force constants in that method, our T-matrix for one defect, and phono3py's Boltzmann equation, with our own sum over the three lowest branches. HSE06 and PBEsol take part of their force constants from r²SCAN, so the three aren't independent. Scattering by free carriers is left out, and for dopants that give them the measured added resistivity is typically four times r²SCAN's. For other impurities r²SCAN's is typically off by a factor of 1.6, either way. Both missed our pass mark of 1.5. Defects nearly always lower the conductivity, so the tally of signs says little here."], "members": [{"member": "4H-SiC", "note": "It's rough in r²SCAN, for a reason that its own record gives. It's at 2b (0.3333, 0.6667, 0.4381).", "r²SCAN": 76.7}, {"member": "3C-SiC", "note": "It's rough in r²SCAN, for a reason that its own record gives.", "r²SCAN": 72.8}]}, {"quantity": "the guest's mean stiffness against being moved alone, as a change in per cent from that of the atom that it replaces", "methods_and_checks": ["Each value is from VASP's force constants in that method, our T-matrix for one defect, and phono3py's Boltzmann equation, with our own sum over the three lowest branches. HSE06 and PBEsol take part of their force constants from r²SCAN, so the three aren't independent. Scattering by free carriers is left out, and for dopants that give them the measured added resistivity is typically four times r²SCAN's. For other impurities r²SCAN's is typically off by a factor of 1.6, either way. Both missed our pass mark of 1.5."], "members": [{"member": "4H-SiC", "note": "It's rough in r²SCAN, for a reason that its own record gives. It's at 2b (0.3333, 0.6667, 0.4381).", "r²SCAN": -18.0}, {"member": "3C-SiC", "note": "It's rough in r²SCAN, for a reason that its own record gives.", "r²SCAN": -21.0}]}]}